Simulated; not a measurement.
{"series": "recombinative desorption, as the site changes (reaction: H* + H* → H₂(g); crystal: Si; face: (001)-2×1; cover of the other sites: H; a guest atom: with one As atom just under the site)", "what_changes": "the site", "about": "These values are gathered from the members' own records, and the series may have further members that aren't given here. A pair of members is compared in the methods that have both. The methods disagree on it if two put it in opposite orders, each by more than any stated margin, and it's otherwise too close to tell if one is within that margin. Signs are counted likewise. A percentage is null where the mean size is within the margin. Agreement between methods doesn't show that they're right.", "quantities": [{"quantity": "the barrier from the lowest earlier minimum on the surface to the saddle, in eV", "methods_and_checks": ["Plane-wave PAW DFT on slabs in the DFT code, with no zero-point terms. A learned potential proposed the structures, r²SCAN+rVV10 converged them, and any other method is a single point on those. This sort of step missed our check against measurements. Against 6 measured barriers to the desorption of H₂ from Si, Ge and diamond, and of HCl and HBr from Ge, with zero-point terms added and the lowest of our mechanisms for each, r²SCAN+rVV10 was off by 0.33 eV on average (15% of their mean size), and too high in 4. On the same structures the error was 0.34 eV (15%) in HSE06-D3(BJ), 0.43 eV (19%) in rev-vdW-DF2, 0.49 eV (21%) in RPBE. Of 8 differences over 0.3 eV between those cases, r²SCAN+rVV10 had the right sign in 8, and was off by 0.63 eV (39%) on average. Most of the references rest on desorption peaks with an assumed prefactor, and are uncertain by about 15%. The largest misses, on diamond, are each for one mechanism. RPBE has no dispersion term, so can put a state that dispersion binds, as it does a large adsorbed molecule, far too high. The methods' agreement is therefore also counted without it."], "members": [{"member": "at neighbouring atoms of two dimers in one row (Si–H and Si–H)", "note": "The program warned of one of its states in HSE06-D3(BJ).", "r²SCAN+rVV10": 1.64, "HSE06-D3(BJ)": 1.63, "rev-vdW-DF2": 1.5, "RPBE": 1.49}, {"member": "at the two atoms of one dimer (Si–H and Si–H)", "note": "Its own record lists a doubt. The program warned of one of its states in HSE06-D3(BJ).", "r²SCAN+rVV10": 2.29, "HSE06-D3(BJ)": 2.3, "rev-vdW-DF2": 2.13, "RPBE": 2.12}], "agreement": {"margin": 0.03, "all methods but RPBE": {"on_each_member's_sign": {"agree": 2, "disagree": 0}, "on_each_pair's_order": {"agree": 1, "disagree": 0}}, "all methods": {"on_each_member's_sign": {"agree": 2, "disagree": 0}, "on_each_pair's_order": {"agree": 1, "disagree": 0}}, "HSE06-D3(BJ) against r²SCAN+rVV10": {"on_each_member's_sign": {"agree": 2, "disagree": 0}, "on_each_pair's_order": {"agree": 1, "disagree": 0}, "mean_difference": 0.0, "mean_absolute_difference_as_percent_of_the_mean_size": 0.5, "mean_absolute_difference_in_changes_between_members_as_percent_of_their_mean_size": 3.1}, "rev-vdW-DF2 against r²SCAN+rVV10": {"on_each_member's_sign": {"agree": 2, "disagree": 0}, "on_each_pair's_order": {"agree": 1, "disagree": 0}, "mean_difference": -0.15, "mean_absolute_difference_as_percent_of_the_mean_size": 7.6, "mean_absolute_difference_in_changes_between_members_as_percent_of_their_mean_size": 3.1}, "RPBE against r²SCAN+rVV10": {"on_each_member's_sign": {"agree": 2, "disagree": 0}, "on_each_pair's_order": {"agree": 1, "disagree": 0}, "mean_difference": -0.16, "mean_absolute_difference_as_percent_of_the_mean_size": 8.1, "mean_absolute_difference_in_changes_between_members_as_percent_of_their_mean_size": 3.1}}}, {"quantity": "the largest rise on the whole way from the reactants to the products, any desorption included, in eV", "methods_and_checks": ["Plane-wave PAW DFT on slabs in the DFT code, with no zero-point terms. A learned potential proposed the structures, r²SCAN+rVV10 converged them, and any other method is a single point on those. This sort of step missed our check against measurements. Against 6 measured barriers to the desorption of H₂ from Si, Ge and diamond, and of HCl and HBr from Ge, with zero-point terms added and the lowest of our mechanisms for each, r²SCAN+rVV10 was off by 0.33 eV on average (15% of their mean size), and too high in 4. On the same structures the error was 0.34 eV (15%) in HSE06-D3(BJ), 0.43 eV (19%) in rev-vdW-DF2, 0.49 eV (21%) in RPBE. Of 8 differences over 0.3 eV between those cases, r²SCAN+rVV10 had the right sign in 8, and was off by 0.63 eV (39%) on average. Most of the references rest on desorption peaks with an assumed prefactor, and are uncertain by about 15%. The largest misses, on diamond, are each for one mechanism. RPBE has no dispersion term, so can put a state that dispersion binds, as it does a large adsorbed molecule, far too high. The methods' agreement is therefore also counted without it."], "members": [{"member": "at neighbouring atoms of two dimers in one row (Si–H and Si–H)", "note": "The program warned of one of its states in HSE06-D3(BJ).", "r²SCAN+rVV10": 1.64, "HSE06-D3(BJ)": 1.63, "rev-vdW-DF2": 1.5, "RPBE": 1.49}, {"member": "at the two atoms of one dimer (Si–H and Si–H)", "note": "Its own record lists a doubt. The program warned of one of its states in HSE06-D3(BJ).", "r²SCAN+rVV10": 2.29, "HSE06-D3(BJ)": 2.3, "rev-vdW-DF2": 2.13, "RPBE": 2.12}], "agreement": {"margin": 0.03, "all methods but RPBE": {"on_each_member's_sign": {"agree": 2, "disagree": 0}, "on_each_pair's_order": {"agree": 1, "disagree": 0}}, "all methods": {"on_each_member's_sign": {"agree": 2, "disagree": 0}, "on_each_pair's_order": {"agree": 1, "disagree": 0}}, "HSE06-D3(BJ) against r²SCAN+rVV10": {"on_each_member's_sign": {"agree": 2, "disagree": 0}, "on_each_pair's_order": {"agree": 1, "disagree": 0}, "mean_difference": 0.0, "mean_absolute_difference_as_percent_of_the_mean_size": 0.5, "mean_absolute_difference_in_changes_between_members_as_percent_of_their_mean_size": 3.1}, "rev-vdW-DF2 against r²SCAN+rVV10": {"on_each_member's_sign": {"agree": 2, "disagree": 0}, "on_each_pair's_order": {"agree": 1, "disagree": 0}, "mean_difference": -0.15, "mean_absolute_difference_as_percent_of_the_mean_size": 7.6, "mean_absolute_difference_in_changes_between_members_as_percent_of_their_mean_size": 3.1}, "RPBE against r²SCAN+rVV10": {"on_each_member's_sign": {"agree": 2, "disagree": 0}, "on_each_pair's_order": {"agree": 1, "disagree": 0}, "mean_difference": -0.16, "mean_absolute_difference_as_percent_of_the_mean_size": 8.1, "mean_absolute_difference_in_changes_between_members_as_percent_of_their_mean_size": 3.1}}}, {"quantity": "the reaction energy, in eV", "methods_and_checks": ["Plane-wave PAW DFT on slabs in the DFT code, with no zero-point terms. A learned potential proposed the structures, r²SCAN+rVV10 converged them, and any other method is a single point on those. This sort of step missed our check against measurements. Against 6 measured barriers to the desorption of H₂ from Si, Ge and diamond, and of HCl and HBr from Ge, with zero-point terms added and the lowest of our mechanisms for each, r²SCAN+rVV10 was off by 0.33 eV on average (15% of their mean size), and too high in 4. On the same structures the error was 0.34 eV (15%) in HSE06-D3(BJ), 0.43 eV (19%) in rev-vdW-DF2, 0.49 eV (21%) in RPBE. Of 8 differences over 0.3 eV between those cases, r²SCAN+rVV10 had the right sign in 8, and was off by 0.63 eV (39%) on average. Most of the references rest on desorption peaks with an assumed prefactor, and are uncertain by about 15%. The largest misses, on diamond, are each for one mechanism. RPBE has no dispersion term, so can put a state that dispersion binds, as it does a large adsorbed molecule, far too high. The methods' agreement is therefore also counted without it."], "members": [{"member": "at neighbouring atoms of two dimers in one row (Si–H and Si–H)", "note": "The program warned of one of its states in HSE06-D3(BJ).", "r²SCAN+rVV10": 1.32, "HSE06-D3(BJ)": 1.24, "rev-vdW-DF2": 1.18, "RPBE": 1.01}, {"member": "at the two atoms of one dimer (Si–H and Si–H)", "note": "Its own record lists a doubt. The program warned of one of its states in HSE06-D3(BJ).", "r²SCAN+rVV10": 1.3, "HSE06-D3(BJ)": 1.22, "rev-vdW-DF2": 1.16, "RPBE": 0.99}], "agreement": {"margin": 0.03, "all methods but RPBE": {"on_each_member's_sign": {"agree": 2, "disagree": 0}, "on_each_pair's_order": {"agree": 0, "disagree": 0, "too_close_to_tell": 1}}, "all methods": {"on_each_member's_sign": {"agree": 2, "disagree": 0}, "on_each_pair's_order": {"agree": 0, "disagree": 0, "too_close_to_tell": 1}}, "HSE06-D3(BJ) against r²SCAN+rVV10": {"on_each_member's_sign": {"agree": 2, "disagree": 0}, "on_each_pair's_order": {"agree": 0, "disagree": 0, "too_close_to_tell": 1}, "mean_difference": -0.08, "mean_absolute_difference_as_percent_of_the_mean_size": 6.1, "mean_absolute_difference_in_changes_between_members_as_percent_of_their_mean_size": null}, "rev-vdW-DF2 against r²SCAN+rVV10": {"on_each_member's_sign": {"agree": 2, "disagree": 0}, "on_each_pair's_order": {"agree": 0, "disagree": 0, "too_close_to_tell": 1}, "mean_difference": -0.14, "mean_absolute_difference_as_percent_of_the_mean_size": 10.7, "mean_absolute_difference_in_changes_between_members_as_percent_of_their_mean_size": null}, "RPBE against r²SCAN+rVV10": {"on_each_member's_sign": {"agree": 2, "disagree": 0}, "on_each_pair's_order": {"agree": 0, "disagree": 0, "too_close_to_tell": 1}, "mean_difference": -0.31, "mean_absolute_difference_as_percent_of_the_mean_size": 23.7, "mean_absolute_difference_in_changes_between_members_as_percent_of_their_mean_size": null}}}]}